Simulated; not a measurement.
{"reaction": "InMe2(NHEt) → InMe2(NH2) + C2H4", "what": "Loss of an alkene from NHEt in (ethylamido)dimethylindium, in the gas", "ligands": {"Me": "methyl", "NHEt": "ethylamido", "NH2": "amido"}, "about": "Each species is calculated as one uncharged molecule in vacuum, in its lowest form found, whatever its form in a real solid, liquid or vapour. Molecules are chosen to fill series, and some have never been made.", "series": ["Loss of an alkene from NHEt in MMe2(NHEt), in the gas", "Loss of an alkene from X in InMe2X, in the gas"], "method": {"program": "The DFT code, in Gaussian basis sets, with all electrons and scalar relativity (X2C).", "structures": "Shapes, conformers and spins were searched with the learned potential OrbMol-v2. The lowest few of each spin were then relaxed in PBE0-D3(BJ), which also gave the harmonic vibrations. That used x2c-TZVPPall on C and H, and the energies' basis on other atoms.", "energies": "Single points on those structures, each with a search for lower electronic states, in x2c-TZVPPall (quadruple zeta from K on) with added diffuse functions, and with no counterpoise correction. Open shells are unrestricted, and so is a singlet where that lowers it. Each species has the spin that is lowest in ωB97M-V, which is the main method. ωB97M(2) is a double hybrid.", "CCSD(T)": "On restricted Hartree–Fock orbitals, in x2c-TZVPPall, plus MP2's change on going to x2c-QZVPPall with added diffuse functions. Hf to Hg instead have cc-pwCVTZ-PP and cc-pwCVQZ-PP, with core potentials. The valence is correlated, with any shells just under it, and the rest is frozen. It isn't extrapolated to a complete basis.", "thermal_terms": "An ideal gas at 1 bar, of rigid rotors with PBE0-D3(BJ)'s unscaled harmonic vibrations. The entropy of modes under about 100 cm⁻¹ is damped by Grimme's formula. Only one conformer counts, so entropies and free energies of floppy molecules are rough. All the methods share these terms, and the spin–orbit shift.", "charges_and_bond_orders": "Intrinsic charges and spin populations come from the DFT code's own form of intrinsic atomic orbitals, and bond orders are Wiberg–Mayer indices in similar orbitals.", "spin_orbit_coupling": "Its shift is that of self-consistent two-component PBE0, in a triple-zeta basis with spin–orbit core potentials on heavy atoms. A light degenerate radical has its first-order lowering instead, and a free F, Cl or Br atom has its hydride's shift plus that lowering (an atom's from the DFT code's built-in PBE atom)."}, "check_against_measurements": "This kind of step is unchecked, as the check had no such case. On 16 measured enthalpies of reductive elimination (of H2, CH4, SiH4 or a halogen, mostly from groups 13 and 14), ωB97M-V is off by a mean of 11 kJ/mol (3.7%), and passes the marks that were set beforehand.", "check_of_the_search": "Of 139 random reactions that were searched again, with 2.5 times the effort and other random starts, 0 of 263 species and 2 of 32 saddles came out over 4 kJ/mol lower. The largest fall in a barrier was 41 kJ/mol (13%). The reaction enthalpies moved by a mean of 0.1 kJ/mol (0.04%). That leaves out 1 whose repeat hadn't ended.", "products_less_reactants": {"enthalpy_at_298_K_kJ_per_mol": {"ωB97M-V": 62.5, "PBE0-D3(BJ)": 77.9, "r²SCAN-D4": 69.1, "ωB97M(2)": 65.5, "CCSD(T)": 61.0}, "agreement": "The 5 values agree on its sign. They span 17 kJ/mol, or 27% of ωB97M-V's.", "its_parts_kJ_per_mol": {"ωB97M-V electronic energy": 74.8, "spin–orbit shift": 0.0, "PBE0-D3(BJ) zero-point energy": -16.6, "heating to 298 K": 4.2}, "PBE0-D3(BJ)_entropy_at_298_K_J_per_mol_K": 157, "ωB97M-V_Gibbs_energy_at_1_bar_kJ_per_mol": {"298 K": 16, "500 K": -18, "700 K": -52}, "D3(BJ)_dispersion's_part_of_PBE0's_value_kJ_per_mol": 8.9}, "barrier": {"path": "One step, in the reactant's spin, in which a hydrogen moves from the alkyl group's second carbon to the ligand's donor atom, whose bond to that group breaks. No other mechanism was searched, and one may be faster.", "search": "It's the lowest found in 40 tries with the learned potential OrbMol-v2, refined in PBE0-D3(BJ). Only the potential's own saddle, which lies close by, was followed downhill to both sides.", "check_against_measurements": "This kind of step is unchecked, as the check had no such case. A check on 9 measured activation energies (of β-hydride elimination from alkyls of B, Al and Ga, and of the decay of SiH4, Si2H6 and GeH4) missed its marks, as only 5 gave a saddle in PBE0. With ωB97M-V added for such saddles, 9 of the same cases give one, and ωB97M-V is off by a mean of 10 kJ/mol (6.3%), and most on Si2H6, whose saddle lies under its products. Its changes between like molecules are 83% off, and too few are clear for a verdict.", "from_the_separate_reactants_to_the_saddle_without_tunnelling": {"enthalpy_at_298_K_kJ_per_mol": {"ωB97M-V": 266.6, "PBE0-D3(BJ)": 252.4, "r²SCAN-D4": 246.7, "ωB97M(2)": 269.2, "CCSD(T)": 265.2}, "agreement": "The 5 values agree on its sign. They span 22 kJ/mol, or 8% of ωB97M-V's.", "its_parts_kJ_per_mol": {"ωB97M-V electronic energy": 283.7, "spin–orbit shift": 0.0, "PBE0-D3(BJ) zero-point energy": -16.8, "heating to 298 K": -0.2}, "PBE0-D3(BJ)_entropy_at_298_K_J_per_mol_K": -1, "ωB97M-V_Gibbs_energy_at_1_bar_kJ_per_mol": {"298 K": 267, "500 K": 267, "700 K": 268}, "D3(BJ)_dispersion's_part_of_PBE0's_value_kJ_per_mol": -1.2}, "saddle_in_PBE0-D3(BJ)": {"imaginary_wavenumber_cm⁻¹": 1081, "breaking": [{"bond": "C–H", "length_Å": 1.703, "order": 0.31}, {"bond": "N–C", "length_Å": 1.537, "order": 0.9}], "forming": [{"bond": "N–H", "length_Å": 1.155, "order": 0.57}], "moving_hydrogen's_intrinsic_charge_e": 0.27, "centre's_intrinsic_charge_e": 1.02, "atoms_Å": "In 0.000 0.000 0.000; C -0.904 -0.356 1.915; H -0.453 -1.243 2.362; H -0.717 0.490 2.577; H -1.980 -0.506 1.827; C -0.725 0.158 -2.009; H -0.551 1.166 -2.387; H -1.789 -0.066 -2.070; H -0.170 -0.541 -2.637; C 3.783 -0.945 -1.414; C 2.992 0.289 -1.152; N 2.143 -0.164 0.045; H 2.667 -1.175 -0.147; H 4.843 -0.886 -1.175; H 3.609 -1.426 -2.374; H 2.310 0.580 -1.955; H 3.559 1.175 -0.852; H 2.548 0.199 0.907"}}, "rates": {"method": "Transition-state theory for this one path, with no tunnelling or recrossing. It's capped where the step or its reverse would outrun the collisions of hard spheres 5 Å across. It's the forward rate alone, in the high-pressure limit, so a small molecule at a reactor's pressure can be far slower, and a surface far faster. The rates aren't checked against measurements, and an error of 10 kJ/mol changes one 8-fold at 300 °C. The methods share their entropies, whose error can be tenfold too, and isn't in the spread.", "200 °C": {"log10_of_the_rate_per_s": {"ωB97M-V": -16.5, "PBE0-D3(BJ)": -14.9, "r²SCAN-D4": -14.3, "ωB97M(2)": -16.8, "CCSD(T)": -16.3}, "spread_across_methods_in_powers_of_ten": 2.5, "in_ωB97M-V": {"set_by": "the saddle", "ΔH_kJ_per_mol": 267, "log10_of_the_prefactor_of_exp(−ΔH/RT)_per_s": 12.9}}, "300 °C": {"log10_of_the_rate_per_s": {"ωB97M-V": -11.3, "PBE0-D3(BJ)": -10.0, "r²SCAN-D4": -9.5, "ωB97M(2)": -11.5, "CCSD(T)": -11.2}, "spread_across_methods_in_powers_of_ten": 2.1, "in_ωB97M-V": {"set_by": "the saddle", "ΔH_kJ_per_mol": 267, "log10_of_the_prefactor_of_exp(−ΔH/RT)_per_s": 13.0}}, "400 °C": {"log10_of_the_rate_per_s": {"ωB97M-V": -7.6, "PBE0-D3(BJ)": -6.5, "r²SCAN-D4": -6.1, "ωB97M(2)": -7.8, "CCSD(T)": -7.5}, "spread_across_methods_in_powers_of_ten": 1.7, "in_ωB97M-V": {"set_by": "the saddle", "ΔH_kJ_per_mol": 267, "log10_of_the_prefactor_of_exp(−ΔH/RT)_per_s": 13.1}}}, "species": [{"species": "InMe2(NHEt)", "name": "(ethylamido)dimethylindium", "formula": "C4H12InN", "spin": "singlet", "starts_relaxed": {"by the learned potential": 32, "by DFT, until clearly higher": 3}, "in_PBE0-D3(BJ)": {"bonds_to_the_centre": [{"ligand": "Me", "count": 2, "distances_Å": {"In–C": 2.15}, "bond_order": 0.86, "relaxed_force_constant_N_per_m": 194, "ligand's_intrinsic_charge_e": -0.31}, {"ligand": "NHEt", "count": 1, "distances_Å": {"In–N": 2.029}, "bond_order": 0.96, "relaxed_force_constant_N_per_m": 275, "ligand's_intrinsic_charge_e": -0.37}], "angles_degrees": {"C–In–C": [133], "C–In–N": [112, 114]}, "centre's_charge_e": {"intrinsic": 0.99, "Bader": 1.33}, "dipole_moment_D": 0.57, "highest_filled_level_eV": -6.02, "orbital_gap_eV": 5.49, "zero_point_energy_kJ_per_mol": 400.6, "entropy_at_298_K_J_per_mol_K": 442, "strongest_harmonic_infrared_bands_[cm⁻¹,km/mol]": [[438, 73], [736, 61], [1160, 112], [2979, 82], [3111, 82]], "atoms_Å": "In 0.000 0.000 0.000; C -0.827 -0.207 1.973; H -0.665 -1.223 2.335; H -0.326 0.480 2.657; H -1.895 0.004 1.984; C -0.847 0.511 -1.910; H -0.298 1.348 -2.345; H -1.897 0.785 -1.822; H -0.761 -0.339 -2.588; C 3.788 0.905 -1.230; C 2.824 -0.271 -1.292; N 1.985 -0.400 -0.126; H 4.457 0.811 -0.370; H 3.240 1.844 -1.124; H 4.406 0.963 -2.131; H 3.400 -1.191 -1.467; H 2.181 -0.156 -2.171; H 2.517 -0.604 0.707"}}, {"species": "InMe2(NH2)", "name": "amidodimethylindium", "formula": "C2H8InN", "spin": "singlet", "starts_relaxed": {"by the learned potential": 24, "by DFT, until clearly higher": 1}, "in_PBE0-D3(BJ)": {"bonds_to_the_centre": [{"ligand": "Me", "count": 2, "distances_Å": {"In–C": 2.149}, "bond_order": 0.86, "relaxed_force_constant_N_per_m": 194, "ligand's_intrinsic_charge_e": -0.32}, {"ligand": "NH2", "count": 1, "distances_Å": {"In–N": 2.024}, "bond_order": 0.97, "relaxed_force_constant_N_per_m": 280, "ligand's_intrinsic_charge_e": -0.4}], "angles_degrees": {"C–In–C": [133], "C–In–N": [114]}, "centre's_charge_e": {"intrinsic": 1.03, "Bader": 1.35}, "dipole_moment_D": 0.43, "highest_filled_level_eV": -6.58, "orbital_gap_eV": 6.01, "zero_point_energy_kJ_per_mol": 249.8, "entropy_at_298_K_J_per_mol_K": 380, "strongest_harmonic_infrared_bands_[cm⁻¹,km/mol]": [[166, 47], [526, 40], [592, 93], [725, 54], [739, 47]], "atoms_Å": "In 0.000 0.000 0.000; C -0.190 -1.959 -0.862; H -1.208 -2.338 -0.782; H 0.094 -1.927 -1.915; H 0.481 -2.651 -0.351; C -1.341 1.213 1.161; H -1.426 2.202 0.711; H -0.945 1.332 2.171; H -2.332 0.767 1.225; N 1.791 0.876 -0.352; H 2.546 0.448 -0.861; H 2.064 1.782 -0.010"}}, {"species": "C2H4", "name": "ethylene", "formula": "C2H4", "smiles": "C=C", "spin": "singlet"}], "run_times": ["search over shapes, conformers and spins, with the learned potential OrbMol-v2, 3 runs (6 to 18 atoms): 14 to 127 s each on 4 vCPUs (AMD EPYC).", "PBE0-D3(BJ) relaxations and vibrations, in the DFT code (18 atoms): 224 s on 8 vCPUs (AMD EPYC).", "single points in four functionals, with PBE0's charges and bond orders, in the DFT code, 2 runs (18 atoms): 119 to 248 s each on 8 vCPUs (AMD EPYC).", "PBE0-D3(BJ) relaxations and vibrations, in the DFT code, 2 runs (6 to 12 atoms): 10 to 56 s each on 4 vCPUs (AMD EPYC).", "single points in four functionals, with PBE0's charges and bond orders, in the DFT code, 2 runs (6 to 12 atoms): 17 to 79 s each on 4 vCPUs (AMD EPYC).", "PBE0 single points without and with spin–orbit coupling, in the DFT code, 4 runs (6 to 18 atoms): 3 to 17 s each on 4 vCPUs (AMD EPYC).", "CCSD(T) in a triple-zeta basis, and MP2 in a quadruple-zeta one, in the DFT code, 3 runs (12 to 18 atoms): 18 to 246 s each on 16 vCPUs (AMD EPYC).", "CCSD(T) in a triple-zeta basis, and MP2 in a quadruple-zeta one, in the DFT code (6 atoms): 5 s on 4 vCPUs (AMD EPYC).", "search for the saddle point, with the learned potential OrbMol-v2 (18 atoms): 761 s on 4 vCPUs (AMD EPYC).", "PBE0-D3(BJ) saddle search and vibrations, in the DFT code (18 atoms): 102 s on 8 vCPUs (AMD EPYC)."]}